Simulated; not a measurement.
{"formula": "RbTcH2Cl8", "space_group": "P-1", "property": "relaxed structure and formation energy", "method": {"name": "r²SCAN+rVV10", "program": "dft", "known_error": "On layered crystals in our tests, it missed measured formation enthalpies by 0.08 eV per atom and volumes by 1.9% on average. Its competing phases and elements may have used any of our builds. Put on one zero, their energies agreed within 0.13 meV per atom in nine of ten, but about one magnetic run in fifty ended in another state."}, "notes": ["A learned potential took the relaxation's first steps, and DFT finished it. No distortion of lower symmetry was looked for, except any that an order of spins or orbitals brings, so the crystal may be unstable against one.", "The hull is built from a list of measured and predicted phases of these elements, in the same method. Most of those were relaxed by a learned potential and then loosely by DFT, which in a few left the potential's cell as it was.", "In our tests the cohesive energies of 22 transition metals missed by 0.4 eV per atom on average, and a compound carries its elements' errors in proportion.", "The density takes Tc's mass number as 98.", "A label such as Cl1 counts that element's sites, in the structure's order.", "The formation energy is relative to bcc Rb, hcp Tc, H₂ molecules and Cl₂ molecules.", "Our list of phases has no other structure of this formula, so none was compared.", "Technetium has no stable isotope, so this crystal is radioactive.", "Without a U, r²SCAN+rVV10 can turn an insulating oxide or halide with moments into a metal.", "r²SCAN+rVV10 can give a metal moments that are too large, or that the real one lacks, and can choose the wrong order."], "caution": "Some of these results are doubtful; see the notes after them.", "structure": {"cell": {"a": 5.989, "b": 5.964, "c": 8.885, "alpha": 76.62, "beta": 77.41, "gamma": 78.23}, "sites": [["Rb", "1a", 0, 0, 0], ["Tc", "1b", 0, 0, 0.5], ["H", "2i", 0.4717, 0.705, 0.2733], ["Cl", "2i", 0.0814, 0.2588, 0.6294], ["Cl", "2i", 0.1625, 0.2173, 0.2613], ["Cl", "2i", 0.3584, 0.7731, 0.5218], ["Cl", "2i", 0.5309, 0.6894, 0.1253]], "relaxed_in": "r²SCAN+rVV10", "before_relaxation": {"source": "a calculated one from the Alexandria database", "space_group": "P-1", "cell": {"a": 6.449, "b": 6.545, "c": 9.141, "alpha": 74.34, "beta": 78.46, "gamma": 77.59}, "sites": [["Rb", "1a", 0, 0, 0], ["Tc", "1b", 0, 0, 0.5], ["H", "2i", 0.4406, 0.7337, 0.2663], ["Cl", "2i", 0.0991, 0.2272, 0.6208], ["Cl", "2i", 0.1061, 0.2245, 0.2611], ["Cl", "2i", 0.3457, 0.797, 0.4947], ["Cl", "2i", 0.4992, 0.7067, 0.1254]]}}, "values": {"formation_energy_eV_per_atom": -1.049, "energy_above_hull_meV_per_atom": 52, "cohesive_energy_eV_per_atom": 2.94, "band_gap_eV": 0.0, "states_at_fermi_level_per_eV_per_atom": 0.23, "unenhanced_sommerfeld_coefficient_mJ_per_K2_per_mol_of_atoms": 0.55, "density_g_per_cm3": 2.62, "volume_Å3_per_atom": 24.78, "magnetic_order": "ferromagnetic", "kind_of_order_is_decided_in_this_method": false, "net_moment_μB_per_formula_unit": 2.0, "dimensions_of_bonding": 2, "is_polar": false, "nearest_neighbours_Å": {"H–Cl": 1.3, "Tc–Cl": 2.31, "Rb–Cl": 3.27}, "neighbours": {"Rb": "8 Cl at 3.27 to 3.60 Å", "Tc": "6 Cl (4 at 2.31 and 2 at 2.34 Å) [TcCl₆ octahedron]", "H": "1 Cl at 1.30 Å, facing 1 Cl at 2.27 Å (Cl–H···Cl 174°)", "Cl1 and Cl2": "1 Tc at 2.31 to 2.34 Å and 1 Rb at 3.27 to 3.30 Å", "Cl3": "1 H at 2.27 Å (bonded to another atom) and 1 Tc at 2.31 Å", "Cl4": "1 H at 1.30 Å and 2 Rb at 3.52 and 3.60 Å (Rb–Cl–Rb 115°)"}, "lowest_mixture_of_other_formulas": [{"formula": "Rb2TcCl6", "space_group": "Fm-3m", "share_of_atoms": 0.375, "formation_energy_eV_per_atom": -1.752, "structure_is_from": "the Materials Project"}, {"formula": "HCl", "space_group": "Cmc2_1", "share_of_atoms": 0.333, "formation_energy_eV_per_atom": -0.632, "structure_is_from": "the Materials Project"}, {"formula": "TcCl4", "space_group": "Pbca", "share_of_atoms": 0.208, "formation_energy_eV_per_atom": -1.039, "structure_is_from": "the Materials Project"}, {"formula": "Cl2", "space_group": "Cmce", "share_of_atoms": 0.083, "formation_energy_eV_per_atom": -0.207, "structure_is_from": "the Materials Project"}], "energy_above_that_mixture_meV_per_atom": 52}, "notes_on_the_results": {"notes": ["The states at the Fermi level are averaged over about 0.1 eV. Its bands overlap so little that this average may be what gives it most of them, so they and the Sommerfeld coefficient are only rough.", "The strongest bonds, judged by their lengths, form layers, and the shortest contact between those is H–Cl at 3.11 Å. Between atoms other than H it is Cl–Cl at 3.36 Å.", "The magnetic order is undecided, since the lowest states are too close to rank with confidence.", "Any gap is under 0.05 eV, as the valence and conduction bands touch or nearly do. They are at most 0.02 eV apart."]}, "run_times": {"relaxation_and_ground_state": ["The learned potential PET-MAD, first guess at the structure, which DFT may not use (12 atoms): 9 s on 4 vCPUs (AMD EPYC).", "r²SCAN+rVV10 single point, 23 runs: from 7 s (12 atoms, 108 k-points, light settings) to 36 s (24 atoms, 54 k-points, spin-polarised, light settings) on 16 vCPUs, summing to 7.4 min.", "r²SCAN+rVV10 relaxation, 4 runs (spin-polarised): from 42 s (12 atoms, 360 k-points, 2 steps) to 2.0 min (24 atoms, 196 k-points, 2 steps) on 16 vCPUs (Intel Xeon), summing to 4.5 min.", "r²SCAN+rVV10 single point with band energies, 5 runs (12 atoms, 392 k-points, spin-polarised): from 41 s (bands at 15 k-points) to 60 s (bands at 60 k-points) on 16 vCPUs (Intel Xeon), summing to 3.9 min.", "Together these used 4.2 vCPU-hours."]}}